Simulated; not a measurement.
{"formula": "ScIn(BO3)2", "space_group": "R-3", "property": "doping limits", "method": {"name": "r²SCAN supercells of the charged native defects, at one k-point, corrected for their size, and set against HSE06's band edges", "program": "VASP 6.6.1, with our DFT code for the band edges and the permittivity, and pydefect 0.10.1 for the correction", "known_error": "Where two crystals' limits differed by 0.75 eV or more, the one with the lower value had reached the higher measured carrier density in 26 of 26 p-type pairs, mostly against three oxides, and 36 of 47 n-type ones, and in wide gaps the limits can be too hopeful by 0.7 eV or more."}, "notes": ["A limit is the Fermi level at which the first of these native defects costs nothing, and says nothing of whether a dopant dissolves or is shallow.", "The remaining notes are on the crystal's structure and ground state.", "The gap in r²SCAN is typically 20 to 30% too narrow, by our tests."], "caution": "Some of these results are doubtful; see the notes after them.", "structure": {"cell": {"a": 4.804, "c": 15.387}, "sites": [["Sc", "3a", 0, 0, 0], ["In", "3b", 0, 0, 0.5], ["B", "6c", 0, 0, 0.2503], ["O", "18f", 0.0084, 0.2907, 0.7493]], "relaxed_in": "r²SCAN", "starting_structure": "a calculated one, made by putting other elements into a structure from the Materials Project or the Crystallography Open Database and relaxing it with the learned potential PET-OMat"}, "values": {"host_band_gap_eV": 5.97, "p_type_limit_above_valence_band_eV": null, "n_type_limit_below_conduction_band_eV": 0.91, "growth_for_these_limits": "the best for each doping"}, "ground_state": {"method": "r²SCAN", "program": "our DFT code", "energy_above_hull_meV_per_atom": 0, "magnetic_order": "none"}, "notes_on_the_results": {"notes": ["The limits are from vacancies of Sc, In, B and O; the vacancy of a whole BO₃ ion; interstitial Sc, In, B and O; the antisites O on Sc, O on B, O on In, Sc on O, B on O, In on O and In on Sc. Net charges are in brackets, with any spin. With its electrons paired, each is taken at its usual charges, or, if it has none, at growing charges of both signs, up to one that is too great for it, and beyond 4 only as far as its ions' full charges lead. Unpaired electrons are tried where one of those states has a level for them. A listed state needn't be the defect's stable one anywhere in the gap, and at a high charge may include carriers that the host traps beside it. No molecular ion was calculated as an interstitial. The supercell has 80 atoms, and its images lie 9.6 Å apart. There, at one mean-value k-point, away from Γ, VASP relaxed 119 defect structures with PBEsol, and then, with r²SCAN, each defect's best at each charge that it held. A relaxation stops, often at its first step in the second functional, once it is predicted to gain under 4 meV more in the first or 8 meV in the second, and that gain is counted. One that runs out of steps may have up to 50 meV left. The size correction (after Kumagai and Oba) uses a static permittivity of 10.4 to 10.9 by axis.", "Aligned by the mean electrostatic potential, HSE06's valence-band top lies 0.82 eV below r²SCAN's, and its conduction-band bottom 0.31 eV above r²SCAN's, whose gap is 4.85 eV with the supercell's settings. The chemical potentials are bounded by the crystal's competing phases, calculated in our DFT code with r²SCAN at 0 K, and by O₂ at 1000 K and 1 bar, with free energies from CODATA and the NIST-JANAF tables. Any lower form of its own formula is ignored.", "p-type limit: not settled, since the atoms didn't settle around one form of In on O (5+), which might pin first. The structures that did settle put it at 0.69 eV or more, counted from the valence-band top into the gap. With the Fermi level at that value, the BO₃ vacancy (3+) costs nothing. This is with chemical potentials, counted from the elements at 0 K, of −8.28 eV for Sc, −3.33 eV for In, −4.81 eV for B and −1.10 eV for O, in equilibrium with O₂ gas at 1000 K and 1 bar, solid InBO₃ from the Materials Project and solid Sc₃B₅O₁₂ from the Materials Project.", "In that growth, with the Fermi level at the valence-band top, the formation energies, in the order in which the donors would pin it, are −2.06 eV for the BO₃ vacancy (3+), −2.64 eV for B on O (5+), −0.98 eV for the O vacancy (2+), −1.18 eV for interstitial B (3+), −1.80 eV for Sc on O (5+), 0.11 eV for Sc on O (4+, spin 1/2), 0.13 eV for In on O (4+, spin 1/2), 0.18 eV for In on O (5+), 0.35 eV for interstitial Sc (3+), 0.55 eV for B on O (4+, spin 1/2), 0.82 eV for interstitial In (3+), 1.34 eV for the BO₃ vacancy (2+, spin 1/2), 2.21 eV for B on O (3+), 1.53 eV for interstitial B (2+, spin 1/2), 3.00 eV for In on O (3+), 2.91 eV for interstitial Sc (2+, spin 1/2), 3.08 eV for interstitial In (2+, spin 1/2), 4.82 eV for Sc on O (3+), 2.20 eV for the O vacancy (+, spin 1/2), 4.79 eV for B on O (2+, spin 1/2), 5.76 eV for In on O (2+, spin 1/2), 6.84 eV for O on In (2+, spin 3/2), 7.11 eV for O on Sc (2+, spin 3/2), 8.11 eV for Sc on O (2+, spin 1/2), 4.60 eV for O on B (+), 5.39 eV for interstitial In (+), 7.66 eV for B on O (+), 7.68 eV for O on Sc (+, spin 2), 8.17 eV for O on In (+), 8.76 eV for In on O (+) and 11.88 eV for Sc on O (+). Where a defect costs more at a greater charge, by these energies it never takes that charge with the Fermi level in the gap. Around the BO₃ vacancy (3+), its 3 nearest Sc (at first 3.05 Å away) move about 0.2 Å outwards, and its 3 nearest In (at first 3.06 Å away) move about 0.2 Å outwards, counted from where the ion's middle was.", "n-type limit: 0.91 eV, counted from the conduction-band bottom into the gap. With the Fermi level there, the In vacancy (3−) costs nothing. This is in the growth that favours n-type doping most, with chemical potentials, counted from the elements at 0 K, of −4.90 eV for Sc, 0.00 eV for In, −1.53 eV for B and −3.31 eV for O, in equilibrium with elemental In, solid ScBO₃ from the Materials Project and solid Sc₃B₅O₁₂ from the Materials Project.", "In that growth, with the Fermi level at the conduction-band bottom, the formation energies, in the order in which the acceptors would pin it, are −2.73 eV for the In vacancy (3−), −1.58 eV for the Sc vacancy (3−), −0.81 eV for interstitial O (2−), −0.87 eV for the B vacancy (3−), −0.47 eV for interstitial O (3−, spin 1/2), −0.40 eV for O on Sc (5−), 1.66 eV for O on Sc (4−, spin 1/2), 0.44 eV for In on Sc (−, spin 1/2), 0.93 eV for In on Sc (2−), 1.91 eV for the B vacancy (2−, spin 1/2), 2.86 eV for O on In (3−), 2.16 eV for the Sc vacancy (2−, spin 1/2), 2.24 eV for the In vacancy (2−, spin 1/2), 4.51 eV for B on O (4−, spin 1/2), 3.68 eV for O on Sc (3−), 4.06 eV for B on O (3−), 6.87 eV for In on O (3−), 9.25 eV for Sc on O (4−, spin 1/2), 4.76 eV for B on O (2−, spin 1/2), 2.62 eV for interstitial O (−, spin 1/2), 5.89 eV for O on In (2−, spin 1/2), 8.85 eV for Sc on O (3−), 5.94 eV for O on B (2−, spin 1/2), 6.85 eV for O on Sc (2−, spin 1/2), 6.96 eV for In on O (2−, spin 1/2), 9.24 eV for Sc on O (2−, spin 1/2), 5.55 eV for B on O (−), 7.39 eV for In on O (−), 8.91 eV for O on B (−), 9.32 eV for Sc on O (−), 9.84 eV for O on In (−) and 10.24 eV for O on Sc (−). Where a defect costs more at a greater charge, by these energies it never takes that charge with the Fermi level in the gap. For a lower form of O on Sc (5−) and O on B (3−) there is only a rough estimate from PBEsol, by which each would pin the Fermi level later. Around the In vacancy (3−), its 6 nearest O (at first 2.18 Å away) move about 0.2 Å outwards.", "HSE06 often falls short in a gap this wide. DD-RSH-CAM, a hybrid whose exact exchange follows the crystal's screening in r²SCAN, puts the band edges 7.6 eV apart, by our DFT code and without spin–orbit coupling. In oxides that is often 0.5 eV or more too wide. With its edges in place of HSE06's, the same defects would give an n-type limit of 1.38 eV. In our tests on four oxides and nitrides, published n-type limits lay within about 0.2 eV of DD-RSH-CAM's, and three p-type ones between the two hybrids'.", "O on Sc (3+), O on B (3+), O on B (2+) and O on In (3+) are left out, since each doesn't hold that charge here, and takes electrons from the valence band or from distant atoms. O on B (5−), O on B (4−), O on In (5−) and O on In (4−) are left out, since each doesn't hold that charge here, and gives electrons to the conduction band or to distant atoms. Whether a defect holds a charge was tested only in PBEsol or r²SCAN, so a state that is left out might be held with the Fermi level between r²SCAN's band edge and HSE06's. One of the runs for O on In (5−) gave no usable energy, so a cheaper form may have been missed. A hole or an electron in a wide orbital that is made of a band's own states is taken to move with that band's edge from r²SCAN to HSE06. The formation energies above include that change, which is 0.82 eV for the In vacancy (2−, spin 1/2), 0.61 eV for In on Sc (2−) and 0.31 eV for In on Sc (−, spin 1/2)."]}, "run_times": {"this_property": ["Our DFT code, r²SCAN single point (10 atoms, 100 k-points): 7 s on 4 vCPUs (Intel Xeon Platinum 8488C).", "Our DFT code, HSE06 single point with band energies (10 atoms, 4×4×4 k-mesh, bands at 1 k-point): 16 s on 16 vCPUs (AMD EPYC).", "Our DFT code, r²SCAN single point with band energies (10 atoms, 196 k-points, bands at 4 k-points): 6 s on 4 vCPUs (Intel Xeon).", "Our DFT code, r²SCAN DFPT Γ-point phonons, permittivity and Born charges with their ground state (10 atoms, 100 k-points, further k-points of its own for the field's response): 15 s on 16 vCPUs (AMD EPYC).", "pydefect, finite-size charge corrections, 187 runs: 1 to 4 s each on 4 vCPUs, summing to 7.8 min.", "Our DFT code, r²SCAN DFPT permittivity and Born charges with their ground state (10 atoms, 100 k-points, further k-points of its own for the field's response): 7 s on 16 vCPUs (AMD EPYC).", "Our DFT code, RPA@r²SCAN dielectric matrix at one q-point with its ground state (10 atoms, 4 k-points, 920 empty bands, 150 eV screening cutoff): 7 s on 16 vCPUs (Intel Xeon).", "Our DFT code, DD-RSH-CAM single point (10 atoms, 4×4×4 k-mesh): 10 s on 16 vCPUs (AMD EPYC).", "Our DFT code, DD-RSH-CAM's screened stand-in single point with band energies (10 atoms, 4×4×4 k-mesh, bands at 1 k-point): 25 s on 16 vCPUs (Intel Xeon).", "Its runs, timed or not, include those on the perfect crystal, and any on an element, but not those behind its hull of competing phases."]}}